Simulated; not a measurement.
{"formula": "Pb8Fe3F24", "space_group": "P-1", "property": "band gap", "method": {"name": "HSE06, without phonons or spin–orbit coupling, but for the values that name the coupling", "program": "dft", "known_error": "In our tests on 44 magnetic insulators of 3d metals, HSE06 missed the measured gap, mostly an edge of absorption, by 0.7 eV on average, and was usually too wide."}, "notes": ["The least direct gap is taken within one spin.", "That is with the moments along c, and is only an estimate, since a magnet's band edges may be other states in the two methods.", "Coordinates of k are in the reciprocal axes of the conventional cell.", "The remaining notes are on the crystal's structure and ground state.", "r²SCAN+U can choose the wrong magnetic order, or give one to a crystal that really has none."], "caution": "The crystal's structure or ground state is in some doubt; see the notes after the results.", "values": {"band_gap_eV": 1.6, "gap_type": "between opposite spins", "valence_top_at": "zone-boundary point k = (0.5, 0.5, 0.5)", "conduction_bottom_at": "zone-boundary point k = (0, 0, 0.5)", "least_direct_gap_eV": 3.32, "least_direct_gap_at": "zone-boundary point k = (0, 0.5, 0)", "band_gap_with_spin_orbit_eV": 1.57, "sizes_of_the_largest_moments_within_atomic_spheres_μB": {"Fe": 4.1}}, "structure": {"cell": {"a": 5.61, "b": 9.4, "c": 10.405, "alpha": 74.82, "beta": 74.87, "gamma": 89.54}, "sites": [["Pb", "2i", 0.0882, 0.4359, 0.827], ["Pb", "2i", 0.1767, 0.8983, 0.6444], ["Pb", "2i", 0.2677, 0.3596, 0.4481], ["Pb", "2i", 0.3557, 0.829, 0.2608], ["Fe", "1a", 0, 0, 0], ["Fe", "2i", 0.4534, 0.2516, 0.0927], ["F", "2i", 0.0215, 0.875, 0.4498], ["F", "2i", 0.0367, 0.1402, 0.8165], ["F", "2i", 0.078, 0.6152, 0.3687], ["F", "2i", 0.109, 0.6423, 0.6422], ["F", "2i", 0.1709, 0.3695, 0.0852], ["F", "2i", 0.2677, 0.8751, 0.8991], ["F", "2i", 0.3009, 0.1076, 0.0285], ["F", "2i", 0.2925, 0.1374, 0.2821], ["F", "2i", 0.3984, 0.6241, 0.8247], ["F", "2i", 0.3833, 0.6573, 0.1], ["F", "2i", 0.4271, 0.391, 0.6428], ["F", "2i", 0.4851, 0.1325, 0.5437]], "relaxed_in": "r²SCAN+U (U = 2.5 eV on Fe)", "starting_structure": "a measured one from the Crystallography Open Database"}, "ground_state": {"method": "r²SCAN+U", "program": "dft", "energy_above_hull_meV_per_atom": 0, "band_gap_eV": 0.97, "band_gap_with_spin_orbit_eV": 0.94, "magnetic_order": "ferrimagnetic", "kind_of_order_is_decided_in_this_method": false}, "notes_on_the_results": {"notes": ["The valence top is in the majority spin, and the conduction bottom in the other.", "The gap with spin–orbit coupling is HSE06's, less the 0.03 eV that the coupling takes from the gap in r²SCAN+U on this structure.", "The remaining notes are on the crystal's structure and ground state.", "The magnetic order is undecided, since the lowest states are too close to rank with confidence."]}, "run_times": {"this_property": ["HSE06 single point with band energies (35 atoms, 16 k-points, bands at 4 k-points, spin-polarised): 91 s on 32 vCPUs (AMD EPYC)."]}}